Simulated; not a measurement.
{"formula": "RhBr3", "space_group": "C2/m", "property": "orbital make-up of the electronic states", "method": {"name": "r²SCAN+rVV10, with Löwdin's projections of the states", "program": "our DFT code", "known_error": "In our tests on 61 crystals, our DFT code and VASP agreed within 0.05 eV on a centre and 1 point on a share nine times in ten, but another choice of orbitals often changes a share by 10 to 60% of itself, and typically moves a centre by 0.1 eV, or by 0.3 for an early metal's d and 0.7 for a metal's p."}, "notes": ["Our DFT code projects the states on free atoms' orbitals, made orthogonal by Löwdin's method, and our own script averages over energy, so counts and shares are approximate.", "A shell's centre is the mean energy of the middle 80% of its filled states, over all its element's atoms, and its marks are the means around their 10% and 90% points. Its count includes its share of the bonds, so a formally empty shell has one too.", "Energies are from the valence-band top, and states are counted down to −12 eV, or −17 for Br 4p. A shell may have gaps between its marks, so its centre is a mean and needn't be a level. Weight in a distant band can pull a mark far out, and the centre too.", "The shares of the highest filled and the lowest empty state are means over any states that are degenerate with them. Those within 0.3 eV can differ, since a flatter band nearby can outweigh that state.", "The rest of the states lies in shells that aren't named, such as most elements' outer s, or in no orbital, as between the atoms. Most metals' empty p shells aren't projected on, so their neighbours' counts and shares take in part of that weight.", "These states are calculated without spin–orbit coupling, which would split Br 4p.", "The remaining notes are on the crystal's structure and ground state.", "In our tests on compounds of Rh, Ir, Pd, Pt or Au with oxygen or a halogen, the gap in r²SCAN+rVV10 was typically 30 to 50% narrower than HSE06's, which may itself be too wide."], "structure": {"cell": {"a": 6.297, "b": 10.908, "c": 6.337, "beta": 108.15}, "sites": [["Rh", "4g", 0, 0.1666, 0], ["Br", "4i", 0.2235, 0, 0.2348], ["Br", "8j", 0.2472, 0.3254, 0.2325]], "relaxed_in": "r²SCAN+rVV10", "starting_structure": "a calculated one from the Materials Project"}, "values": {"filled_shells": {"Rh 4d": {"electrons_per_atom": 7.8, "centre_eV": -2.3, "lower_mark_eV": -4.7, "upper_mark_eV": -0.4}, "Br 4p": {"electrons_per_atom": 5.2, "centre_eV": -2.88, "lower_mark_eV": -4.9, "upper_mark_eV": -0.6}}, "shares_within_0.3_eV_of_the_valence_band_top_percent": {"Br 4p": 54, "Rh 4d": 46, "the rest": 1}, "shares_within_0.3_eV_of_the_conduction_band_bottom_percent": {"Rh 4d": 50, "Br 4p": 45, "the rest": 5}, "shares_of_the_highest_filled_state_percent": {"Br 4p": 55, "Rh 4d": 44}, "shares_of_the_lowest_empty_state_percent": {"Rh 4d": 54, "Br 4p": 39, "the rest": 7}}, "ground_state": {"method": "r²SCAN+rVV10", "program": "our DFT code", "energy_above_hull_meV_per_atom": 0, "magnetic_order": "none"}, "run_times": {"this_property": ["Our DFT code, r²SCAN+rVV10 single point with density of states (8 atoms, 100 k-points, 1,089-point k-mesh for the density of states): 15 s on 16 vCPUs (AMD EPYC)."]}}